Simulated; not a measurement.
{"formula": "BiGaTe", "space_group": "Cm", "property": "electronic permittivity and Born charges", "method": {"name": "HSE06 perturbation theory, with the ions held, on the structure from r²SCAN+rVV10", "program": "dft", "known_error": "In our tests of HSE06 on 19 crystals without moments, the electronic permittivity was typically 2% from the measured one, and at worst 35% too low."}, "notes": ["The indices and the reflectance, at normal incidence, hold well below the gap and above the vibrations, and the polarisability is by Clausius and Mossotti's relation. A single permittivity is a mean over directions, and the single index and the reflectance follow from the mean electronic permittivity. The principal indices are listed lowest first, and the birefringence is their spread.", "Tensors have x along a and y in the plane of a and b, and a Born tensor is that of the atom at its site's listed position, with a row for each direction of the field. An element's sites are numbered in the structure's order.", "The structure's stability wasn't tested in HSE06.", "The remaining notes are on the crystal's structure and ground state.", "The ground state's two gaps alone don't show whether spin–orbit coupling has inverted the bands.", "Without spin–orbit coupling, the gap in r²SCAN+rVV10 of a compound of Pb, Bi or Po can be far wider than the real one, as it is in PbTe and Bi₂Te₃.", "With spin–orbit coupling a gap in r²SCAN+rVV10 is usually too narrow, unless the bands are inverted, so it needn't be nearer the real one than the gap without."], "caution": "Some of these results are doubtful; see the notes after them.", "values": {"electronic_permittivity": 9.52, "refractive_index": 3.09, "principal_refractive_indices": [2.916, 2.927, 3.391], "birefringence": 0.475, "reflectance_below_the_gap": 0.261, "electronic_polarisability_Å3_per_formula_unit": 18.5, "electronic_permittivity_tensor": [[8.52, 0, 0.03], [0, 11.5, 0], [0.03, 0, 8.55]], "born_charges_e": [{"site": "Bi1", "mean": -0.1, "tensor": [[0.23, 0, -0.01], [0, -0.16, 0], [0.21, 0, -0.38]]}, {"site": "Bi2", "mean": 0.17, "tensor": [[0.56, 0, 0.6], [0, -0.1, 0], [0.24, 0, 0.06]]}, {"site": "Ga1", "mean": 1.99, "tensor": [[0.85, 0, -0.56], [0, 2.36, 0], [0.02, 0, 2.75]]}, {"site": "Ga2", "mean": 1.93, "tensor": [[1.52, 0, -0.6], [0, 2.56, 0], [-1.07, 0, 1.72]]}, {"site": "Te1", "mean": -2.09, "tensor": [[-1.8, 0, 0.61], [0, -2.31, 0], [0.68, 0, -2.16]]}, {"site": "Te2", "mean": -1.9, "tensor": [[-1.35, 0, -0.03], [0, -2.35, 0], [-0.09, 0, -1.99]]}]}, "structure": {"cell": {"a": 16.307, "b": 4.151, "c": 6.856, "beta": 115.49}, "sites": [["Bi", "2a", 0, 0, 0], ["Bi", "2a", 0.4931, 0, 0.678], ["Ga", "2a", 0.1836, 0, 0.2512], ["Ga", "2a", 0.674, 0, 0.7872], ["Te", "2a", 0.2502, 0, 0.6809], ["Te", "2a", 0.7798, 0, 0.2101]], "relaxed_in": "r²SCAN+rVV10", "starting_structure": "a calculated one from the Alexandria database"}, "ground_state": {"method": "r²SCAN+rVV10", "program": "dft", "energy_above_hull_meV_per_atom": 52, "magnetic_order": "none"}, "notes_on_the_results": {"notes": ["Those differ slightly, which adds to the error of any difference between the runs, and can by itself fail a check.", "The field's first k-mesh was too coarse, so HSE06's response is from a finer one.", "Light that passes straight through the layers has indices of 2.919 and 3.391, which differ by 0.472.", "Where the gap without exact exchange is narrow or closed, as it is here, HSE06's electronic permittivity can be far off. In our test on PbS, as HSE06 relaxed it, it was 24% too low.", "Spin–orbit coupling may invert the bands, and these values, which leave it out, could then be far off."]}, "run_times": {"this_property": ["HSE06 single point (6 atoms, 48 k-points): 48 s on 16 vCPUs (Intel Xeon).", "HSE06 DFPT permittivity and Born charges with their ground state (6 atoms, 48 k-points): 8.2 min on 32 vCPUs (Intel Xeon).", "r²SCAN DFPT permittivity and Born charges with their ground state (6 atoms, 48 k-points): 27 s on 16 vCPUs (AMD EPYC).", "r²SCAN DFPT permittivity and Born charges with their ground state (6 atoms, 135 k-points, 525-point k-mesh for the density and further k-points of its own for the field's response): 2.4 min on 16 vCPUs (Intel Xeon).", "HSE06 DFPT permittivity and Born charges with their ground state (6 atoms, 225 k-points, further k-points of its own for the field's response): 3.5 min on 32 vCPUs (AMD EPYC).", "Together these used 7.2 vCPU-hours."]}}